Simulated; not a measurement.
{"formula": "Ru2Sn13", "space_group": "P-1", "property": "plasma frequency and Fermi velocity", "method": {"name": "r²SCAN", "program": "The DFT code and BoltzTraP2 26.3.1", "known_error": "In our tests on 28 metals, its plasma frequencies missed the measured ones by 13% in the median and were mostly too high, most of all in the magnets Fe and FeSn, at 1.7 and 2.6 times the measured."}, "notes": ["BoltzTraP2 interpolated the bands from 6670 irreducible k-points. The sums over the Fermi surface are at 300 K, without spin–orbit coupling. The plasma frequency is Drude's, unscreened. All electrons are taken to have one mean free path λ, which isn't calculated. Correlations that make electrons heavier are left out.", "The remaining notes are on the crystal's structure and ground state.", "r²SCAN puts grey tin, the reference for Sn, about 0.1 eV per atom too far below white tin, the metal (against the real difference in Mehl et al., arXiv:2010.07168). So a metal's formation energy can be about 0.1 eV too high for each Sn atom, as our fit to measured intermetallics also finds, with a wide scatter. That changes its energy above the hull only where elemental Sn is a competing phase."], "values": {"plasma_frequency_eV": 3.17, "rms_fermi_velocity_1e5_m_per_s": 4.98, "resistivity_times_mean_free_path_1e-16_ohm_m2": 26.2, "lowest_plasma_frequency_eV": 2.62, "highest_plasma_frequency_eV": 3.65, "resistivity_times_mean_free_path_along_best_axis_1e-16_ohm_m2": 20.5, "resistivity_times_mean_free_path_along_worst_axis_1e-16_ohm_m2": 36.3}, "structure": {"cell": {"a": 6.983, "b": 7.346, "c": 8.044, "alpha": 74.4, "beta": 76.42, "gamma": 79.95}, "sites": [["Ru", "2i", 0.1858, 0.0718, 0.6732], ["Sn", "1a", 0, 0, 0], ["Sn", "2i", 0.0742, 0.17, 0.3478], ["Sn", "2i", 0.2117, 0.436, 0.6872], ["Sn", "2i", 0.1934, 0.7158, 0.2936], ["Sn", "2i", 0.2789, 0.4616, 0.0418], ["Sn", "2i", 0.4412, 0.8004, 0.516], ["Sn", "2i", 0.4512, 0.9006, 0.8839]], "relaxed_in": "r²SCAN", "starting_structure": "a calculated one from the Alexandria database"}, "ground_state": {"method": "r²SCAN", "program": "dft", "energy_above_hull_meV_per_atom": 166, "magnetic_order": "none"}, "notes_on_the_results": {"notes": ["The plasma frequency is 3.65 eV at 15° from [11−1], 3.14 at 21° from [011] and 2.62 at 25° from a, with a root mean square of 3.17. On their own k-mesh, these sums have 0.39 states per eV and atom at the Fermi level.", "The resistivity times λ is 20.5 × 10⁻¹⁶ Ω m² at 14° from [11−1], 26.2 at 22° from [1−1−1] and 36.3 at 24° from [101], with a harmonic mean of 26.2."]}, "run_times": {"this_property": ["r²SCAN single point with band energies, 14 runs (15 atoms, 144 k-points): from 36 s (bands at 761 k-points) to 3.1 min (bands at 1,334 k-points) on 16 vCPUs, summing to 25 min.", "BoltzTraP2, band interpolation and Boltzmann transport, 4 runs (15 atoms, 7 bands): from 3 s (106 irreducible k-points) to 29 s (2,224 irreducible k-points) on 4 vCPUs (Intel Xeon), summing to 42 s.", "BoltzTraP2, band interpolation and Boltzmann transport (15 atoms, 7 bands, 6,670 irreducible k-points): 2.0 min on 32 vCPUs (AMD EPYC).", "Together these used 7.9 vCPU-hours."]}}